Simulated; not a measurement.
{"film": "hydrogenated amorphous silicon carbonitride (SiCN:H) with 21% H", "guest": "Be", "charge": "0", "method": "Plane-wave PAW DFT in our DFT code, at Γ, in fixed periodic cells with one added atom of the guest. Many starts were proposed by a learned potential, and r²SCAN found every structure here, with a cutoff of 330 eV, coarse grids and a held total spin. Energies are single points at those structures, with a free spin and the program's search for lower electronic states, in r²SCAN, r²SCAN+rVV10 and PBEsol at 570 eV, and in HSE06 and DD-PBE0 at 510 eV. (The cutoffs are smooth, and the program's warnings quote their upper ends, 10% higher.) Another method may prefer another site, spin or path than r²SCAN's. DD-PBE0 is PBE0 with 1/ε∞ of exact exchange, here 0.23. A full shell with a wide gap was tested for a magnetic state only in r²SCAN. There is no spin–orbit coupling, and no thermal or zero-point term. A cell's highest filled and lowest empty Kohn–Sham levels are given where they lie at the guest, shifted for its images, which can put them outside the gap.", "cells": "The film is modelled by 5 periodic cells, with no surface, which were chosen from 12 for a low energy and a wide gap. Each was built from chosen groups, with no dangling bond, by Wooten, Winer and Weaire's bond switching on our own rough springs, at a chosen 2.35 g/cm³, so its chemistry is assumed, and a deposited film has more defects. The learned potential PET-MAD-S 1.6 then relaxed each, with or without a brief anneal, and kept whichever of 60 or more local disturbances lowered it, and r²SCAN+rVV10 relaxed it to zero stress. This record uses 2 of them. Once relaxed, the first has one twofold N.", "check_against_measurements": "This film and charge haven't been checked. In the method's main check, which it missed, singly charged ions' barriers in SiO₂ and As₂Se₃ were about a quarter too low. Six looser comparisons were from 56% too low to 31% too high, and four disputed or doubtful measurements were missed by factors of 2 to 9.", "known_errors": "Cells' barriers scatter by a median 21% of their mean. A missed chain leaves a barrier too high, and a missed site too low. Searched twice as hard from another seed, 11 barriers under 2.8 eV moved by a mean of 7% (37% at worst). Higher ones are usually too high: 11 moved by a mean of 12% (39% at worst), mostly downwards. The RPA, at r²SCAN's structures, differed from 113 full shells' barriers by a mean of 4%, and VASP's r²SCAN from 14 barriers by 1%. In cells four times as large, 9 barriers at charge +1 moved by a mean of 1.4%, and 3 other saddles weren't found again. Real films have rarer and deeper traps, and other defects, than a few small cells do.", "film_alone": {"atoms_in_a_cell": {"Si": 46, "N": 32, "C": 26, "H": 28}, "density_g_per_cm3": 2.51, "r²SCAN_permittivity_at_Γ_as_a_median_of_three_cells": {"static": 7.48, "optical": 4.29}, "gap_at_Γ_eV": {"r²SCAN": 3.16, "r²SCAN+rVV10": 3.14, "PBEsol": 2.68, "HSE06": 3.91, "DD-PBE0": 4.5}, "flaws_summed_over_these_cells": {"N with 2 bonds": 1, "C with 5 bonds": 1, "Si with 5 bonds": 1, "N with 4 bonds": 1}}, "definitions": "A cell's barrier is the highest top on the lowest chain of hops found that takes the guest from its lowest site to a site at least 10 Å away, and counts from the lowest site. The search, in r²SCAN, pulled the guest from the low sites in many directions, ran elastic bands between some of them, converged the saddles that mattered, and relaxed to both sides of each. The other methods were run only at the first site and r²SCAN's one or two highest tops, so they can miss their own highest. It's that atom's own barrier, with no field and no other defect. The charge is the whole cell's, and the barrier has no correction for its images. The film's strain energy is that of its atoms as they stand, with the guest taken away, over the untouched film. Its lasting change compares the last site with the first, each emptied and relaxed. Two of the film's atoms count as bonded up to 0.33 Å over their covalent radii's sum, unless both are Si, Ge, B or P and they share two or more N, O or C neighbours. A bond is listed as broken or made only if their distance also changes by over 0.5 Å, and a metal's contacts with metals, Si or Ge aren't listed.", "this_charge's_mean_energy_over_the_stablest_at_mid-gap_eV": {"r²SCAN": 0.0, "HSE06": 0.0}, "mean_barrier_eV": {"r²SCAN+rVV10": 3.84, "PBEsol": 3.43, "HSE06": 3.7, "DD-PBE0": 3.7}, "methods_spread_percent_of_r²SCAN's": 11, "methods_agree_on_the_cells'_order": true, "rates": {"about": "log₁₀ of the rate a second of such a move, from each method's mean barrier, with an assumed prefactor of 10¹³ a second, no field, and the film and the charge unchanged. An error of 0.2 eV is 1.5 powers of ten at 400 °C.", "100 °C": {"r²SCAN": -38.7, "r²SCAN+rVV10": -38.9, "PBEsol": -33.3, "HSE06": -37.0, "DD-PBE0": -37.0, "r²SCAN's_slowest_and_fastest_cells": [-47.5, -29.9]}, "400 °C": {"r²SCAN": -15.7, "r²SCAN+rVV10": -15.7, "PBEsol": -12.7, "HSE06": -14.7, "DD-PBE0": -14.7, "r²SCAN's_slowest_and_fastest_cells": [-20.5, -10.8]}}, "by_cell": {"cell 1": {"search": "5 paths that a learned potential proposed, 403 pulls (151 of them drawing together atoms of the film that had lost a bond) and 12 bands met 192 sites and 43 converged saddles, in 19,567 force calls, of which the last 7,888 gained little or nothing.", "barrier_eV": {"r²SCAN+rVV10": 4.49, "PBEsol": 3.89, "HSE06": 4.3, "DD-PBE0": 4.3}, "r²SCAN": {"lowest_site": {"film's_bonds_changed": {"broken": {"Si–C": 3, "Si–N": 4}, "made": {"Si–N": 3, "Si–C": 2}}, "neighbours_Å": "N 1.59, N 1.62, Si 2.13", "guest's_Bader_charge_e": 1.68, "cell's_moment_μB": 0, "highest_filled_level": {"over_the_film's_valence_edge_eV": 1.01, "share_on_the_guest": 0.18}, "film's_strain_energy_eV": 1.35, "atoms_within_3.6_Å_of_the_guest_xyz": "N -1.18 0.25 -1.03; N -0.04 -0.79 1.41; Si 1.24 1.65 0.52; Si -2.45 1.05 -0.10; Si 0.09 0.25 2.79; C 0.36 2.03 2.28; Si -0.11 -2.39 1.96; Si -1.54 1.38 -2.33; N 2.93 1.21 0.76; H 3.26 0.64 0.00; H 1.74 -1.77 -2.24; H -1.20 -1.78 -2.59; H -1.98 -2.75 0.23; H 1.14 -0.47 -3.24; C 1.14 3.26 -0.44; H -0.26 -3.37 0.86; C -2.63 1.74 1.65; C -2.19 2.60 -1.09"}, "highest_top": {"distance_from_the_lowest_site_Å": 4.5, "film's_bonds_changed_since_then": {"broken": {"Si–N": 3, "Si–C": 1}, "made": {"Si–Si": 1, "Si–N": 3}}, "neighbours_Å": "N 1.58, N 1.58, Si 2.05, C 2.06, Si 2.16", "guest's_Bader_charge_e": 1.7, "cell's_moment_μB": 0, "film's_strain_energy_eV": 4.05, "atoms_within_3.6_Å_of_the_guest_xyz": "N -0.67 -1.08 0.94; N 0.10 1.58 -0.04; H 1.69 -0.83 0.45; Si -0.08 -2.01 -0.38; C -0.06 -0.65 -1.95; Si -0.58 1.18 -1.72; N -2.05 1.05 -0.85; Si -0.42 -0.28 2.43; Si -1.58 1.85 0.64; C 1.70 -1.91 0.18; Si 1.30 2.02 1.22; N 0.97 0.83 2.49; C -1.53 1.24 2.45; H 1.81 -2.32 1.18; H -3.37 -0.52 0.45; C -1.30 -3.08 -1.22; Si -1.48 -1.83 -2.68; Si 1.35 -0.74 -3.22"}, "hops": [{"top_eV": 0.35, "neighbours_at_the_top_Å": "N 1.58, N 1.61, Si 2.13", "next_site_eV": 0.15, "neighbours_there_Å": "N 1.59, N 1.61, Si 2.13", "guest_moves_Å": 0.1, "film's_largest_move_Å": 0.8}, {"neighbours_at_the_top_Å": "N 1.58, N 1.58, Si 2.05, C 2.06, Si 2.16", "next_site_eV": 1.7, "neighbours_there_Å": "N 1.72, N 1.78, C 1.78", "guest_moves_Å": 6.3, "film's_largest_move_Å": 1.8, "lesser_sites_passed": 6}, {"top_eV": 2.51, "neighbours_at_the_top_Å": "H 1.50, N 1.61, C 1.77", "next_site_eV": 1.77, "neighbours_there_Å": "H 1.35, N 1.55, C 2.09, Si 2.56", "guest_moves_Å": 2.4, "film's_largest_move_Å": 2.2}, {"top_eV": 4.12, "top_is": "the highest point of a pull or a band, as no saddle converged", "neighbours_at_the_top_Å": "H 1.36, C 1.58", "next_site_eV": 1.58, "neighbours_there_Å": "H 1.35, N 1.57, C 2.00", "guest_moves_Å": 0.1, "film's_largest_move_Å": 1.2}, {"top_eV": 4.25, "neighbours_at_the_top_Å": "H 1.34, H 1.54, Si 2.65", "next_site_eV": 2.22, "neighbours_there_Å": "H 1.35, N 1.60, N 1.75", "guest_moves_Å": 5.7, "film's_largest_move_Å": 5.7, "lesser_sites_passed": 1}, {"top_eV": 3.14, "neighbours_at_the_top_Å": "H 1.35, N 1.67, H 1.80, C 1.93", "next_site_eV": 1.58, "neighbours_there_Å": "H 1.42, N 1.68, Si 2.19", "guest_moves_Å": 2.2, "film's_largest_move_Å": 1.8}], "film's_bonds_changed_at_the_end": {"broken": {"Si–N": 3, "Si–H": 1}, "made": {"Si–N": 4}}, "lasting_change_in_the_film_eV": -0.6}}, "cell 2": {"search": "6 paths that a learned potential proposed, 762 pulls (198 of them drawing together atoms of the film that had lost a bond) and 16 bands met 329 sites and 86 converged saddles, in 31,922 force calls, of which the last 1,835 gained little or nothing.", "barrier_eV": {"r²SCAN": 3.18, "r²SCAN+rVV10": 3.18, "PBEsol": 2.98, "HSE06": 3.1, "DD-PBE0": 3.1}, "r²SCAN": {"lowest_site": {"film's_bonds_changed": {"broken": {"Si–N": 3, "Si–C": 1, "N–H": 1}, "made": {"Si–N": 1, "Si–H": 1}}, "neighbours_Å": "N 1.61, N 1.63, H 1.71", "guest's_Bader_charge_e": 1.72, "cell's_moment_μB": 0, "film's_strain_energy_eV": 3.31, "atoms_within_3.6_Å_of_the_guest_xyz": "N -0.79 -1.10 0.88; N 0.32 0.08 -1.59; H 1.06 0.82 1.06; Si 0.13 -2.37 0.11; H -1.37 2.01 -0.03; N 1.84 -1.85 -0.05; Si 0.81 1.71 -1.98; H 1.01 2.45 -0.72; H -0.24 2.57 1.22; Si 1.29 0.47 2.56; Si 0.41 -1.44 -2.53; H -2.31 1.04 -1.57; Si -1.28 -0.87 2.59; C -1.19 2.76 0.73; C -0.47 -2.87 -1.60; C -0.33 0.61 3.26; H -1.53 -2.57 -1.66; Si 2.70 -1.61 1.46; C 1.54 -1.40 2.79"}, "highest_top": {"distance_from_the_lowest_site_Å": 5.3, "film's_bonds_changed_since_then": {"made": {"Si–N": 2}}, "neighbours_Å": "N 1.60, C 1.71, N 2.02, N 2.11, Si 2.13, Si 2.29", "guest's_Bader_charge_e": 1.71, "cell's_moment_μB": 0, "lowest_empty_level": {"over_the_film's_valence_edge_eV": 2.94, "share_on_the_guest": 0.26}, "film's_strain_energy_eV": 4.13, "atoms_within_3.6_Å_of_the_guest_xyz": "N -0.24 -1.52 0.44; C 0.01 1.60 0.60; N -1.95 0.25 -0.43; N 2.07 -0.41 0.02; Si 1.34 1.38 -0.90; Si -1.64 0.95 1.27; Si 1.32 -1.90 -0.33; H 0.69 1.83 1.42; Si -1.86 -1.50 -0.37; N 1.51 0.39 -2.29; Si -0.36 -1.55 2.27; N -1.63 -0.40 2.33; N 1.07 -2.10 -2.04; N 0.16 2.42 -2.01; Si -0.44 3.10 -0.55; H 1.34 -0.13 3.27"}, "hops": [{"top_eV": 2.47, "neighbours_at_the_top_Å": "N 1.58, H 1.62", "next_site_eV": 0.68, "neighbours_there_Å": "N 1.66, N 1.72, N 1.86", "guest_moves_Å": 3.8, "film's_largest_move_Å": 1.1, "lesser_sites_passed": 6}, {"top_eV": 3.18, "neighbours_at_the_top_Å": "N 1.60, C 1.71, N 2.02, N 2.11, Si 2.13, Si 2.29", "next_site_eV": 1.75, "neighbours_there_Å": "N 1.58, N 1.69, C 1.75, Si 2.26", "guest_moves_Å": 2.9, "film's_largest_move_Å": 0.7}, {"top_eV": 2.28, "neighbours_at_the_top_Å": "N 1.56, C 1.80, Si 2.32", "next_site_eV": 1.86, "neighbours_there_Å": "N 1.58, N 1.73, C 2.01, Si 2.38", "guest_moves_Å": 1.3, "film's_largest_move_Å": 0.3}, {"top_eV": 2.68, "neighbours_at_the_top_Å": "H 1.75, N 1.78, N 1.84, C 1.89, Si 2.24, Si 2.44", "next_site_eV": 1.88, "neighbours_there_Å": "H 1.60, N 1.66, C 1.80, N 1.86, Si 2.31", "guest_moves_Å": 2.2, "film's_largest_move_Å": 0.9, "lesser_sites_passed": 1}, {"top_eV": 2.85, "neighbours_at_the_top_Å": "H 1.44, N 1.57, N 1.65", "next_site_eV": 0.85, "neighbours_there_Å": "N 1.59, C 1.79, N 1.86, Si 2.29", "guest_moves_Å": 4.1, "film's_largest_move_Å": 0.9, "lesser_sites_passed": 2}, {"top_eV": 2.99, "neighbours_at_the_top_Å": "N 1.53, H 1.60", "next_site_eV": 0.0, "neighbours_there_Å": "N 1.61, N 1.63, H 1.71", "guest_moves_Å": 3.6, "film's_largest_move_Å": 1.1}], "film's_bonds_changed_at_the_end": "none", "lasting_change_in_the_film_eV": 0.0}}}, "doubts": ["Some of these results are doubtful; see the notes after them."], "notes_on_the_results": {"doubts": ["At the lowest site in cell 1, the guest binds to or undoes a flaw of the cell's own (C with 5 bonds), which may hold some of the charge, and may be rarer in a real film.", "At the lowest site in cell 2, the guest binds to or undoes a flaw of the cell's own (N with 4 bonds, Si with 5 bonds), which may hold some of the charge, and may be rarer in a real film.", "The search in cell 2 was still finding lower chains or sites near its end."]}, "run_times": ["further relaxations at one charge, in r²SCAN at the searches' cutoff, in our DFT code, 2 runs (133 atoms): 48 to 109 s each on one H100.", "a stretch of the search for hops, in r²SCAN at the searches' cutoff, in our DFT code, 4 runs (133 atoms): 343 to 3,017 s each on one H100.", "searches for saddles and their ends with a learned potential, and not DFT, 4 runs (133 atoms): 535 to 709 s each on one shared H100.", "saddles from proposed paths, in r²SCAN at the searches' cutoff, in our DFT code, 2 runs (133 atoms): 146 to 171 s each on one H100.", "bands that could complete a lower chain, in r²SCAN at the searches' cutoff, in our DFT code, 2 runs (133 atoms): 41 to 82 s each on one H100.", "single points in r²SCAN, with the search for lower states, in our DFT code, 8 runs (132 to 133 atoms): 128 to 1,308 s each on 8 vCPUs (AMD EPYC 9755).", "single points in r²SCAN, then r²SCAN+rVV10, then PBEsol, with the search for lower states, in our DFT code, 5 runs (133 atoms): 72 to 103 s each on 8 vCPUs (AMD EPYC 9755).", "single points in HSE06, then DD-PBE0, with the search for lower states, in our DFT code, 5 runs (133 atoms): 14 to 17 s each on one H100.", "relaxations of the film with the guest taken out, in r²SCAN at the searches' cutoff, in our DFT code, 2 runs (132 atoms): 207 to 267 s each on 4 vCPUs (AMD EPYC 9755)."]}